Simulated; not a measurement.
{"formula": "VNiAl", "space_group": "Cmcm", "property": "electric field gradients and quadrupole couplings", "method": {"name": "r²SCAN", "program": "our DFT code", "known_error": "In our tests on 74 crystals, none a known magnet or with a U, 83 quadrupole couplings lay typically 10% from the measured ones, but small ones can be far off, and in four salts with nearly degenerate d orbitals Fe's Mössbauer splittings were mostly 1.6 to 3 times too large."}, "notes": ["The gradients are for atoms at rest. Vzz is the tensor's principal value of largest size. A coupling is the size of eQVzz/h, for the isotope's tabulated quadrupole moment Q (Stone, IAEA, INDC(NDS)-0833, 2021).", "The gradient at Ni is less sure than the known error says. In our repeats of gradients over 0.3 × 10²¹ V/m² that passed our other checks, our DFT code's and VASP's sizes differed by over a quarter at 17 of 48 sites of Ni and 12 of 44 of Ir, against 4% of all others.", "The gradients are those of the magnetic state, whose order, uneven filling of the orbitals or slight distortion can give a site a gradient or an asymmetry that the structure's symmetry forbids. Where it makes a site's atoms differ, the largest is given. An NQR line leaves out the hyperfine field of that order, which would split it.", "The remaining notes are on the crystal's structure and ground state.", "r²SCAN can give a metal moments that are too large, or that the real one lacks, and can choose the wrong order."], "caution": "Some of these results are doubtful; see the notes after them.", "values": {"sites": {"V": {"Vzz_1e21_V_per_m2": -2.97, "asymmetry": 0.37, "isotope": "51V", "quadrupole_coupling_size_MHz": 3.74, "highest_NQR_line_MHz": 0.79}, "Ni": {"Vzz_1e21_V_per_m2": 2.08, "asymmetry": 0.53, "isotope": "61Ni", "quadrupole_coupling_size_MHz": 8.13, "highest_NQR_line_MHz": 4.25}, "Al": {"Vzz_1e21_V_per_m2": 0.82, "asymmetry": 0.99, "isotope": "27Al", "quadrupole_coupling_size_MHz": 2.9, "highest_NQR_line_MHz": 0.768}}}, "structure": {"cell": {"a": 3.05, "b": 12.519, "c": 3.914}, "sites": [["V", "4c", 0, 0.2459, 0.25], ["Ni", "4c", 0, 0.5808, 0.25], ["Al", "4c", 0, 0.921, 0.25]], "relaxed_in": "r²SCAN", "starting_structure": "a calculated one from the Alexandria database"}, "ground_state": {"method": "r²SCAN", "program": "our DFT code", "energy_above_hull_meV_per_atom": 29, "magnetic_order": "antiferromagnetic"}, "notes_on_the_results": {"notes": ["By Löwdin's projections, Al's p orbital along the axis of Vzz holds 0.83 electrons, and the two across it 0.89 each on average. These counts move charge from anions to cations, so they compare only between sites with like neighbours, and to about 0.03 electron. In our tests an imbalance of under 0.2 electron followed the gradient poorly.", "At V and Ni, a coarser mesh of k-points may change the gradient by up to a quarter, or by 0.04 × 10²¹ V/m² where it is small.", "Where the asymmetry is near 1, Vzz's sign and axis say little."]}, "run_times": {"this_property": ["Our DFT code, r²SCAN single point with electric field gradients, 2 runs (6 atoms, spin-polarised): 84 s (2,352 k-points) and 3.2 min (5,346 k-points) on 16 vCPUs (AMD EPYC).", "Our DFT code, r²SCAN single point (6 atoms, 1,120 k-points, spin-polarised): 3.4 min on 4 vCPUs (AMD EPYC).", "Together these used 88 vCPU-minutes."]}}